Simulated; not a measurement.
{"formula": "La6GeAs2S3", "space_group": "C2/m", "property": "relaxed structure and formation energy", "method": {"name": "r²SCAN+rVV10", "program": "dft"}, "notes": ["A learned potential took the relaxation's first steps, and DFT finished it. No distortion of lower symmetry was looked for, except any that an order of spins or orbitals brings, so the crystal may be unstable against one.", "The hull is built from a list of measured and predicted phases of these elements, in the same method. Most of those were relaxed by a learned potential and then loosely by DFT, which in a few left the potential's cell as it was.", "The states at the Fermi level are averaged over about 0.1 eV.", "A label such as La1 counts that element's sites, in the structure's order.", "Our list of phases has no other structure of this formula, so none was compared."], "values": {"formation_energy_eV_per_atom": -2.036, "energy_above_hull_meV_per_atom": 12, "cohesive_energy_eV_per_atom": 5.77, "band_gap_eV": 0.0, "states_at_fermi_level_per_eV_per_atom": 0.32, "unenhanced_sommerfeld_coefficient_mJ_per_K2_per_mol_of_atoms": 0.76, "density_g_per_cm3": 5.77, "volume_Å3_per_atom": 27.64, "magnetic_order": "none", "dimensions_of_bonding": 3, "is_polar": false, "nearest_neighbours_Å": {"La–Ge": 3.01, "La–S": 3.01, "La–As": 3.02}, "neighbours": {"La1": "1 Ge at 3.01 Å, 3 S at 3.02 Å and 2 As at 3.04 Å", "La2": "3 S (2 at 3.01 and 1 at 3.02 Å) and 3 As at 3.02 Å [LaS₃As₃ octahedron]", "La3": "2 Ge at 3.02 Å, 3 S at 3.03 Å and 1 As at 3.05 Å", "Ge": "6 La (2 at 3.01 and 4 at 3.02 Å) [octahedron]", "As": "6 La (3 at 3.02, 2 at 3.04 and 1 at 3.05 Å)", "S1 and S2": "6 La at 3.01 to 3.03 Å"}, "lowest_mixture_of_other_formulas": [{"formula": "La3As2S", "space_group": "Immm", "share_of_atoms": 0.5, "formation_energy_eV_per_atom": -2.078, "structure_is_from": "Alexandria"}, {"formula": "La3GeS2", "space_group": "Immm", "share_of_atoms": 0.5, "formation_energy_eV_per_atom": -2.019, "structure_is_by_analogy": true}], "energy_above_that_mixture_meV_per_atom": 12}, "structure": {"cell": {"a": 18.593, "b": 4.29, "c": 8.523, "beta": 102.63}, "sites": [["La", "4i", 0.166, 0, 0.0817], ["La", "4i", 0.1662, 0, 0.584], ["La", "4i", 0.4996, 0, 0.2491], ["Ge", "2a", 0, 0, 0], ["As", "4i", 0.3324, 0, 0.6649], ["S", "2c", 0, 0, 0.5], ["S", "4i", 0.3326, 0, 0.1677]], "relaxed_in": "r²SCAN+rVV10", "before_relaxation": {"source": "a calculated one from the Alexandria database", "space_group": "C2/m", "cell": {"a": 18.647, "b": 4.305, "c": 8.538, "beta": 102.68}, "sites": [["La", "4i", 0.1664, 0, 0.0816], ["La", "4i", 0.1661, 0, 0.5842], ["La", "4i", 0.4994, 0, 0.2499], ["Ge", "2a", 0, 0, 0], ["As", "4i", 0.3325, 0, 0.6652], ["S", "2c", 0, 0, 0.5], ["S", "4i", 0.3327, 0, 0.1676]]}}, "notes_on_the_results": {"notes": ["Through its 2 As and 3 S, La1 shares edges with 8 La, and corners with 9 La (La–As/S–La 89 to 179°). Through its 3 As and 3 S, La2 shares edges with 12 La, and corners with 6 La (La–S/As–La 179 to 180°). Through its 1 As and 3 S, La3 shares edges with 5 La, and corners with 10 La (La–As/S–La 89 to 180°). That count leaves out Ge.", "The formation energy is relative to double hcp La, diamond Ge, grey As and orthorhombic S₈.", "No lower state came from starting with parallel spins."], "on_the_method": {"known_error": "On compounds with a large volume per atom in our tests, it missed measured formation enthalpies by 0.06 eV per atom and volumes by 1.7% on average. Its competing phases and elements may have used any of our builds. Put on one zero, their energies agreed within 0.13 meV per atom in nine of ten, but about one magnetic run in fifty ended in another state."}}, "run_times": {"relaxation_and_ground_state": ["The learned potential PET-MAD, first guess at the structure, which DFT may not use (12 atoms): 16 s on 4 vCPUs (AMD EPYC).", "r²SCAN+rVV10 single point (12 atoms, 36 k-points, spin-polarised): 25 s on 4 vCPUs (AMD EPYC).", "r²SCAN+rVV10 single point, 4 runs (12 atoms): from 7 s (108 k-points, light settings) to 17 s (288 k-points) on 16 vCPUs (AMD EPYC), summing to 50 s.", "r²SCAN+rVV10 relaxation (12 atoms, 135 k-points, 5 steps): 20 s on 16 vCPUs (AMD EPYC).", "r²SCAN+rVV10 single point with band energies (12 atoms, 162 k-points, bands at 204 k-points): 27 s on 16 vCPUs (AMD EPYC).", "Together these used 29 vCPU-minutes."]}}